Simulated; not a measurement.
{"formula": "CsVO(SO4)2", "space_group": "P2_1/c", "property": "refractive index and optical absorption", "method": {"name": "r²SCAN by independent particles, moved to HSE06's gap, without excitons, local fields, phonons or spin–orbit coupling", "program": "dft", "known_error": "In our tests on 54 crystals with direct gaps over 1.2 eV, it missed the refractive index measured below the gap by 3% on average, while Abbe numbers were about a quarter too high, and absorption near the edge was often only half the measured."}, "notes": ["The onsets share the error of HSE06's gap. In our tests on 25 oxides of early transition metals to which it gave 2 to 4 eV, HSE06 missed the measured gap, mostly an edge of absorption, by 0.4 eV on average, and was usually too wide.", "The remaining notes are on the crystal's structure and ground state.", "In our tests on thirteen oxides of pentavalent V, the gap in r²SCAN was from 13% narrower than the measured one to 30% wider, and more often wider."], "values": {"refractive_index_at_long_wavelengths": 1.75, "electronic_permittivity": 3.08, "refractive_index_at_589_nm": 1.81, "refractive_index_at_589_nm_by_polarisation": {"at 28° from c": 1.76, "at 54° from a": 1.84, "along b": 1.84}, "birefringence_at_long_wavelengths": 0.047, "birefringence_at_589_nm": 0.085, "abbe_number": 15, "onset_of_direct_absorption_at_1_per_μm_eV": 3.34, "onset_above_band_gap_eV": 0.0, "onset_of_direct_absorption_at_10_per_μm_eV": 3.74, "direct_absorption_at_589_nm_per_μm": 0, "efficiency_of_an_ideal_solar_cell_0.5_μm_thick_by_direct_absorption_percent": 2.0}, "structure": {"cell": {"a": 9.919, "b": 8.922, "c": 10.234, "beta": 115.14}, "sites": [["Cs", "4e", 0.0364, 0.1809, 0.1909], ["V", "4e", 0.491, 0.1576, 0.7903], ["S", "4e", 0.2568, 0.5949, 0.1049], ["S", "4e", 0.3169, 0.1219, 0.0223], ["O", "4e", 0.1578, 0.0978, 0.9517], ["O", "4e", 0.1636, 0.6937, 0.1423], ["O", "4e", 0.1844, 0.5184, 0.9688], ["O", "4e", 0.3271, 0.0185, 0.727], ["O", "4e", 0.3521, 0.1933, 0.1675], ["O", "4e", 0.3754, 0.2132, 0.9406], ["O", "4e", 0.3889, 0.6821, 0.1029], ["O", "4e", 0.3948, 0.5278, 0.5524], ["O", "4e", 0.437, 0.6139, 0.8122]], "relaxed_in": "r²SCAN", "starting_structure": "a calculated one from the Materials Cloud three-dimensional crystals database, as copied in the data set Massive Atomic Diversity"}, "ground_state": {"method": "r²SCAN", "program": "dft", "energy_above_hull_meV_per_atom": 0, "magnetic_order": "none"}, "notes_on_the_results": {"notes": ["Every transition is moved up by 1.26 eV, which makes the least direct gap 3.34 eV, as in HSE06. That is also its band gap.", "The transition across r²SCAN's least direct gap, at Γ, is forbidden or nearly so: its Kane energy 2|p|²/m is under 0.01 eV. The first transition at that point whose mean Kane energy is 1 eV or more lies 2.95 eV higher.", "Some polarisation reaches 1 per μm at 3.34 eV, and at 3.53 eV all of them do, a spread of 0.19 eV. The first polarisation lies along b and the last at 13° from c, 90° apart.", "Up to 10 eV, the mean ε₂, smoothed by 0.1 eV, has 5 peaks, of which the lowest in energy and the most prominent are 2.9 at 3.9 eV, 1.8 at 5.8 eV, 2.1 at 6.3 eV and 2.3 at 7.8 eV."]}, "run_times": {"this_property": ["HSE06 single point with band energies (52 atoms, 12 k-points, bands at 8 k-points): 47 s on 32 vCPUs (AMD EPYC).", "r²SCAN single point with independent-particle optics (52 atoms, 24 k-points, 12-point k-mesh for the optics, 364 bands, k·p interpolation between the k-points): 52 s on 16 vCPUs (AMD EPYC).", "r²SCAN single point with independent-particle optics (52 atoms, 24 k-points, 1 k-point for the optics, 96 empty bands): 44 s on 16 vCPUs (AMD EPYC).", "Together these used 51 vCPU-minutes."]}}